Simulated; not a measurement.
{"material": "amorphous In₄₄Sn₃₆Zn₂₀ oxide", "family": "amorphous oxide semiconductors", "design": {"base": "In", "second": "Zn", "second_percent": 20, "third": "Sn", "third_percent": 36, "fourth": null, "fourth_percent": 0}, "nominal_atomic_percent": {"In": 17.05, "O": 61.24, "Sn": 13.95, "Zn": 7.75}, "method": "One cell of this glass, which learned potentials quenched from the melt and DFT then relaxed. One cell's values scatter about the glass's. Springs kept the hot anions from pairing. So fast a quench leaves more disorder than a real glass has, and the composition may really crystallise or unmix. VASP then calculated the cells in r²SCAN+rVV10 at one k-point, without spin. A cell counts as relaxed if no force is over 0.15 eV/Å. A learned potential proposes how the ions follow a strain or a field, and directions in which it slides are pinned. That can leave one cell's modulus a fifth too high. The moduli are Voigt's averages, an upper bound. Neighbours are counted within 1.32 times the cation's usual distance to its three nearest anions, and their means are over the cations. The mean bond length averages each kind of bond's median. The formation energy is from the elements' crystals and molecules, whose runs had their own cutoff and k-meshes, with no correction. The electrons' responses are plain r²SCAN's. ε∞ is from our DFT code, by perturbation theory on a 3×3×3 mesh, with the cells as VASP had relaxed them. The ions' part of κ is VASP's, with Born charges from a finite field at one k-point. The spectrum is VASP's, of independent electrons on a 3×3×3 mesh, with the empty bands raised by HSE06's shift. Tauc's line is fitted where α is 30,000 to 200,000 per cm, and no gap is given where it ends well below the cells' lowest transitions. The index is at 633 nm, from our DFT code's ε∞, with that spectrum's dispersion.", "check_against_measurements": {"summary": "Against measurements on dense films and bulk glasses of oxides and oxynitrides, this method's mean error, and its root-mean-square error in a change, were: density 1% low and 5% (45 cases); Young's modulus 18% low and 21% (29 cases); index 1% high and 3% (34 cases); dielectric constant κ 3% low and 37% (76 cases); Tauc gap 13% low and 23% (31 cases, and 1 with no value). Over amorphous materials of all sorts, they were 1% high and 2% for 50 bond lengths, and 1% high and 13% for 53 coordination numbers. No formation energy or thermal conductivity was compared. Those cases had ε∞ from VASP's finite field at one k-point, so the index and κ with our DFT code's ε∞ haven't been compared with measurements.", "properties": {"density": {"bar": "met", "least_change_taken_as_resolved": "12%"}, "Young's modulus": {"bar": "missed, with an error in a change of 21% (23% among films), against a bar of 11% and 64% for predicting no change", "least_change_taken_as_resolved": "26%"}, "refractive index": {"bar": "missed, with an error in a change of 4.1% among films, against a bar of 3.5% and 19% for predicting no change", "least_change_taken_as_resolved": "7%"}, "dielectric constant κ": {"bar": "missed, with an error in a change of 37% (45% among films), against a bar of 15% and 90% for predicting no change", "least_change_taken_as_resolved": "57%"}, "mean bond length": {"bar": "missed, with an error in a change of 2.7% among films, against a bar of 2% and 22% for predicting no change", "least_change_taken_as_resolved": "4%"}, "mean coordination number": {"bar": "missed, with an error in a change of 13% (15% among films), against a bar of 10% and 69% for predicting no change", "least_change_taken_as_resolved": "17%"}}}, "atoms_in_the_cell": {"In": 16, "O": 60, "Sn": 14, "Zn": 8}, "density_g_per_cm3": 6.508, "youngs_modulus_gpa": 95.823, "mean_coordination": 5.447, "mean_bond_length_angstrom": 2.101, "formation_energy_ev_per_atom": -1.72, "static_dielectric_constant": 15.645, "refractive_index": 2.186, "bulk_modulus_gpa": 81.518, "shear_modulus_gpa": 36.74, "electronic_dielectric_constant": 4.433, "hse06_gap_between_levels_at_gamma_ev": 1.91, "failures": [], "structure_from_the_learned_potential": {"cubic_cell_side_angstrom": 10.892, "positions_angstrom": {"In": [[5.134, 4.606, 9.113], [10.857, 8.299, 7.397], [1.855, 7.854, 4.663], [1.586, 5.22, 2.876], [2.2, 2.558, 0.612], [5.291, 0.607, 9.084], [7.779, 10.598, 7.296], [0.226, 4.595, 8.891], [3.052, 7.372, 7.783], [4.714, 4.315, 1.697], [7.666, 7.984, 5.593], [7.764, 10.134, 2.158], [5.475, 8.174, 9.852], [5.18, 5.807, 4.855], [7.14, 2.333, 3.937], [2.41, 2.042, 4.025]], "O": [[4.318, 9.65, 9.081], [3.022, 0.889, 1.941], [5.649, 1.087, 4.786], [8.968, 2.951, 0.286], [5.88, 1.358, 10.86], [6.033, 2.67, 2.212], [8.691, 8.784, 3.965], [10.257, 8.353, 9.465], [1.966, 4.091, 7.883], [10.594, 9.555, 2.629], [1.206, 1.238, 6.843], [2.363, 8.884, 2.825], [7.002, 9.865, 9.161], [6.508, 1.327, 7.52], [3.09, 6.059, 1.594], [0.228, 6.749, 3.855], [5.653, 7.864, 0.999], [0.485, 1.4, 1.06], [4.049, 5.712, 6.711], [5.977, 3.709, 5.342], [6.394, 9.567, 5.913], [9.279, 0.719, 8.699], [8.787, 10.724, 0.333], [6.941, 4.521, 8.127], [3.748, 3.937, 10.726], [4.825, 8.096, 3.862], [3.325, 8.664, 6.065], [0.986, 4.293, 0.048], [6.425, 4.767, 0.093], [1.523, 6.567, 9.317], [7.384, 7.336, 9.728], [4.281, 6.522, 9.304], [0.188, 6.819, 1.162], [3.187, 0.058, 4.695], [2.904, 1.218, 9.922], [9.87, 3.821, 7.326], [9.614, 5.498, 9.968], [8.592, 3.297, 5.005], [0.951, 9.962, 0.108], [1.28, 6.734, 6.593], [7.131, 6.113, 5.538], [2.86, 3.467, 2.508], [0.573, 9.468, 5.56], [5.745, 10.37, 2.588], [8.885, 8.731, 7.078], [9.345, 0.581, 6.042], [0.741, 0.8, 3.721], [5.635, 5.713, 2.835], [8.379, 8.347, 1.246], [2.916, 5.957, 4.37], [4.44, 2.881, 8.214], [8.706, 5.857, 2.054], [10.797, 4.052, 2.514], [3.311, 2.965, 5.682], [1.093, 3.865, 4.795], [3.726, 0.707, 7.309], [0.412, 2.287, 9.155], [1.716, 9.294, 8.154], [2.979, 8.362, 0.191], [8.53, 0.705, 3.383]], "Sn": [[1.358, 10.589, 2.026], [2.348, 4.82, 6.024], [5.015, 10.029, 4.497], [2.491, 2.164, 8.212], [9.97, 4.719, 0.875], [3.944, 7.855, 2.0], [9.8, 7.58, 2.584], [2.318, 10.382, 6.46], [5.088, 2.226, 6.363], [0.99, 7.971, 10.667], [10.213, 1.884, 7.346], [9.989, 1.304, 10.541], [10.042, 10.582, 4.357], [8.499, 8.958, 10.155]], "Zn": [[4.97, 0.993, 1.627], [10.158, 3.822, 4.288], [7.676, 4.37, 6.37], [7.012, 2.858, 0.395], [2.704, 5.609, 10.592], [2.635, 10.137, 9.898], [6.92, 6.39, 1.433], [7.821, 5.502, 9.43]]}}, "structure_relaxed_by_dft": {"cubic_cell_side_angstrom": 10.833, "positions_angstrom": {"In": [[5.124, 4.564, 9.07], [10.8, 8.25, 7.371], [1.818, 7.825, 4.629], [1.585, 5.231, 2.814], [2.196, 2.54, 0.597], [5.174, 0.532, 9.011], [7.712, 10.54, 7.274], [0.256, 4.637, 8.857], [3.145, 7.492, 7.749], [4.703, 4.268, 1.695], [7.627, 7.922, 5.594], [7.605, 10.01, 2.131], [5.46, 8.111, 9.807], [5.207, 5.798, 4.811], [7.107, 2.288, 3.926], [2.318, 2.11, 4.042]], "O": [[4.229, 9.418, 8.832], [2.98, 0.893, 1.88], [5.636, 1.03, 4.804], [8.905, 2.905, 0.263], [5.821, 1.246, 10.793], [6.0, 2.607, 2.196], [8.609, 8.738, 3.949], [10.21, 8.289, 9.433], [1.978, 4.131, 7.846], [10.562, 9.457, 2.63], [1.164, 1.331, 6.718], [2.401, 8.874, 2.843], [6.912, 9.789, 9.14], [6.448, 1.318, 7.52], [3.134, 6.057, 1.569], [0.182, 6.681, 3.897], [5.68, 7.857, 1.007], [0.465, 1.407, 1.048], [4.086, 5.791, 6.663], [5.973, 3.686, 5.287], [6.328, 9.468, 5.946], [9.209, 0.747, 8.626], [8.725, 10.63, 0.331], [6.921, 4.432, 8.089], [3.735, 3.89, 10.666], [4.871, 7.988, 3.879], [3.335, 8.733, 5.953], [1.003, 4.286, 0.061], [6.411, 4.696, 0.092], [1.541, 6.59, 9.259], [7.349, 7.249, 9.649], [4.267, 6.462, 9.277], [0.249, 6.77, 1.231], [3.126, 0.148, 4.628], [2.902, 1.178, 9.827], [9.795, 3.88, 7.308], [9.583, 5.489, 9.96], [8.603, 3.168, 5.031], [0.909, 9.919, 0.106], [1.338, 6.759, 6.574], [7.186, 6.03, 5.484], [2.844, 3.466, 2.504], [0.523, 9.426, 5.509], [5.598, 10.235, 2.605], [8.827, 8.679, 7.084], [9.259, 0.567, 6.0], [0.685, 0.825, 3.696], [5.674, 5.635, 2.813], [8.342, 8.251, 1.243], [2.91, 5.958, 4.316], [4.395, 2.881, 8.16], [8.68, 5.775, 2.077], [10.771, 3.983, 2.52], [3.316, 3.016, 5.655], [1.086, 3.897, 4.822], [3.673, 0.715, 7.243], [0.42, 2.29, 9.074], [1.656, 9.341, 8.058], [2.995, 8.39, 0.213], [8.424, 0.662, 3.307]], "Sn": [[1.342, 10.546, 2.023], [2.379, 4.875, 6.004], [4.913, 9.929, 4.56], [2.452, 2.186, 8.144], [9.914, 4.633, 0.891], [3.975, 7.854, 2.014], [9.731, 7.514, 2.603], [2.223, 10.4, 6.358], [5.07, 2.229, 6.326], [0.996, 7.93, 10.654], [10.108, 1.934, 7.255], [9.931, 1.259, 10.466], [9.936, 10.526, 4.301], [8.445, 8.87, 10.096]], "Zn": [[4.913, 0.957, 1.648], [10.1, 3.861, 4.285], [7.706, 4.32, 6.355], [6.953, 2.759, 0.369], [2.748, 5.608, 10.505], [2.597, 10.07, 9.798], [6.912, 6.324, 1.411], [7.805, 5.405, 9.397]]}}, "run_times": ["r²SCAN response to a field in our DFT code, 4 runs (96 to 103 atoms): 25 to 30 s each on one H100."]}